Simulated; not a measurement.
{"formula": "Sr6P3N", "space_group": "R-3", "property": "Seebeck coefficient against doping and temperature", "of": {"carriers": "electrons"}, "method": {"name": "Boltzmann equation at a constant relaxation time, on HSE06's bands with spin–orbit coupling, as our own script fitted them to its levels and r²SCAN's", "program": "The DFT code and BoltzTraP2 26.3.1", "known_error": "In our only tests with gaps over 1 eV in r²SCAN, on three oxides and TiCoSb, whose gaps reach 2.2 eV, it fell short of all 14 measured coefficients, typically by a third."}, "notes": ["BoltzTraP2 interpolated the bands from 109 k-points that symmetry leaves distinct, and misses further points near the edges by about 1 meV.", "Each mass is that of one parabolic band with as many electrons and the same conductivity or Seebeck coefficient.", "The values without an axis are for grains of all orientations side by side.", "While one sign of carrier conducts, the coefficient depends on how the relaxation time changes with energy, and not on its length. The second set of values has scattering in proportion to the density of states, which in doped crystals missed measurements by more, nearly always falling short, and sometimes had the wrong sign.", "The highest power factor is sought among the dopings of 10¹⁷ to 10²¹ per cm³ that give the coefficient the carriers' own sign, and leave the Fermi level within 0.5 eV of the gap.", "Doping only moves the Fermi level in the static crystal's bands, which is crude at 10²¹ per cm³. Phonon drag and polarons are left out, and whether the crystal can be so doped or so heated isn't calculated.", "The remaining notes are on the crystal's structure and ground state.", "The gap in r²SCAN+rVV10 is typically 20 to 30% too narrow, by our tests."], "caution": "Some of these results are doubtful; see the notes after them.", "values": {"net_doping_per_cm3": [1e+18, 1e+19, 1e+20, 1e+21], "seebeck_coefficient_microvolt_per_K": {"300 K": [-318, -140, -38, null], "600 K": [-409, -219, -75, null], "900 K": [-464, -270, -108, null]}, "seebeck_coefficient_with_scattering_by_density_of_states_microvolt_per_K": {"300 K": [-268, -101, -15, null], "600 K": [-356, -169, -36, null], "900 K": [-407, -215, -58, null]}, "seebeck_coefficient_by_axis_microvolt_per_K": {"a": {"300 K": [-318, -140, -37, null], "600 K": [-408, -217, -73, null], "900 K": [-462, -268, -105, null]}, "c": {"300 K": [-320, -142, -39, null], "600 K": [-412, -221, -79, null], "900 K": [-468, -274, -112, null]}}, "conductivity_over_relaxation_time_1e18_per_ohm_m_s": {"300 K": [0.11, 1.0, 8.6, null], "600 K": [0.1, 0.98, 8.4, null], "900 K": [0.094, 0.92, 8.1, null]}, "conductivity_over_relaxation_time_by_axis_1e18_per_ohm_m_s": {"a": {"300 K": [0.11, 1.0, 8.3, null], "600 K": [0.099, 0.96, 8.1, null], "900 K": [0.092, 0.9, 7.7, null]}, "c": {"300 K": [0.11, 1.1, 9.1, null], "600 K": [0.1, 1.0, 9.0, null], "900 K": [0.098, 0.97, 8.7, null]}}, "undoped_seebeck_coefficient_microvolt_per_K": {"900 K": -822}, "undoped_seebeck_coefficient_with_scattering_by_density_of_states_microvolt_per_K": {"900 K": -812}, "undoped_seebeck_coefficient_by_axis_microvolt_per_K": {"a": {"900 K": -810}, "c": {"900 K": -842}}, "undoped_conductivity_over_relaxation_time_1e18_per_ohm_m_s": {"900 K": 0.00086}, "undoped_conductivity_over_relaxation_time_by_axis_1e18_per_ohm_m_s": {"a": {"900 K": 0.00084}, "c": {"900 K": 0.00089}}, "undoped_carriers_of_each_sign_per_cm3": {"900 K": 8900000000000000.0}, "fermi_level_above_the_conduction_band_bottom_eV": {"300 K": [-0.03, 0.06, 0.27, null], "600 K": [-0.12, 0.02, 0.26, null], "900 K": [-0.23, -0.03, 0.24, null]}, "conductivity_mass_in_electron_masses": {"300 K": [0.26, 0.27, 0.33, null], "600 K": [0.28, 0.29, 0.34, null], "900 K": [0.3, 0.31, 0.35, null]}, "seebeck_mass_in_electron_masses": {"300 K": [0.25, 0.26, 0.27, null], "600 K": [0.26, 0.26, 0.28, null], "900 K": [0.27, 0.27, 0.28, null]}, "highest_power_factor_over_relaxation_time_1e10_W_per_m_K2_s": {"300 K": 2.0, "600 K": 5.5, "900 K": 9.7}, "doping_at_that_power_factor_per_cm3": {"300 K": 1e+19, "600 K": 3e+19, "900 K": 6e+19}, "seebeck_coefficient_at_that_power_factor_microvolt_per_K": {"300 K": -130, "600 K": -138, "900 K": -139}, "gap_of_these_bands_eV": 1.54}, "structure": {"cell": {"a": 12.554, "c": 13.721}, "sites": [["Sr", "18f", 0.0308, 0.1982, 0.4008], ["Sr", "18f", 0.0307, 0.186, 0.8943], ["P", "18f", 0.0477, 0.2708, 0.1898], ["N", "3a", 0, 0, 0], ["N", "3b", 0, 0, 0.5]], "relaxed_in": "r²SCAN+rVV10", "starting_structure": "a calculated one from the Open Quantum Materials Database"}, "ground_state": {"method": "r²SCAN+rVV10", "program": "dft", "energy_above_hull_meV_per_atom": 55, "magnetic_order": "none"}, "notes_on_the_results": {"notes": ["The bands are r²SCAN's, corrected by a fit to HSE06's own levels at 46 k-points. Near the edges the fit misses a point that is left out of it by about 8 meV, on average.", "The bands have a gap of 1.54 eV, against a gap of 1.20 eV in r²SCAN with spin–orbit coupling.", "Within 0.3 eV of their bottom, the conduction bands have minima at Γ (one valley). Near the valence band's top the fit misses one of HSE06's own levels by 28 meV.", "The undoped values hang on the gap, and the coefficient above all on the assumption that electrons and holes have the same relaxation time. At 900 K they hold only for a perfect crystal, since a real one's defects can outnumber so few carriers. At 900 K the coefficient can be tens of μV/K off, since the sums count no state over 18 kT from the Fermi level. At 300 and 600 K the gap is too wide for the sums to give them.", "A null Seebeck coefficient at one doping is where the Fermi level would lie over 0.5 eV beyond the gap, which wasn't calculated."]}, "run_times": {"this_property": ["r²SCAN single point (20 atoms, 3×3×3 k-mesh): 17 s on 4 vCPUs (AMD EPYC).", "r²SCAN single point (20 atoms, 81 k-points): 8 s on 16 vCPUs (AMD EPYC).", "r²SCAN single point with band energies, 2 runs (20 atoms, 3×3×3 k-mesh): 13 s (bands at 40 k-points) and 14 s (bands at 31 k-points) on 16 vCPUs (AMD EPYC).", "r²SCAN+SOC single point with band energies, 5 runs (20 atoms, 3×3×3 k-mesh): from 20 s (bands at 4 k-points) to 71 s (bands at 34 k-points) on 16 vCPUs, summing to 3.8 min.", "Gaussian-process model of a hybrid's correction to the bands, 4 runs: 1 to 2 s each on 4 vCPUs (Intel Xeon), summing to 7 s.", "HSE06+SOC single point with band energies, 4 runs (20 atoms, 2×2×2 k-mesh, light settings): from 2.5 min (bands at 9 k-points) to 4.5 min (bands at 12 k-points) on 32 vCPUs (Intel Xeon), summing to 14 min.", "BoltzTraP2, band interpolation and Boltzmann transport (20 atoms, 23 bands, 109 irreducible k-points): 5 s on 4 vCPUs (Intel Xeon).", "BoltzTraP2, band interpolation and search for valleys (20 atoms, 23 bands, 109 irreducible k-points): 2 s on 4 vCPUs (Intel Xeon).", "Together these used 8.5 vCPU-hours."]}}